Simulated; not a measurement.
{"formula": "NH4Au(SCN)2", "space_group": "C2/c", "property": "orbital make-up of the electronic states", "method": {"name": "r²SCAN+rVV10, with Löwdin's projections of the states", "program": "our DFT code", "known_error": "In our tests on 61 crystals, our DFT code and VASP agreed within 0.05 eV on a centre and 1 point on a share nine times in ten, but another choice of orbitals often changes a share by 10 to 60% of itself, and typically moves a centre by 0.1 eV, or by 0.3 for an early metal's d and 0.7 for a metal's p."}, "notes": ["Our DFT code projects the states on free atoms' orbitals, made orthogonal by Löwdin's method, and our own script averages over energy, so counts and shares are approximate.", "A shell's centre is the mean energy of the middle 80% of its filled states, over all its element's atoms, and its marks are the means around their 10% and 90% points. Its count includes its share of the bonds, so a formally empty shell has one too.", "What a shell has below the lowest energy that is counted, as in the 2s bands of N, O and F, is left out, so its count can be short.", "Energies are from the valence-band top, and states are counted down to −12 eV. A shell may have gaps between its marks, so its centre is a mean and needn't be a level. Weight in a distant band can pull a mark far out, and the centre too.", "The shares of the highest filled and the lowest empty state are means over any states that are degenerate with them. Those within 0.3 eV can differ, since a flatter band nearby can outweigh that state.", "These states are calculated without spin–orbit coupling, which would split Au 5d.", "The remaining notes are on the crystal's structure and ground state.", "In a crystal of molecules, the gap in r²SCAN+rVV10 was typically 35 to 45% narrower than by G₀W₀ in our tests.", "With spin–orbit coupling a gap in r²SCAN+rVV10 is usually too narrow, so it needn't be nearer the real one than the gap without."], "caution": "Some of these results are doubtful; see the notes after them.", "structure": {"cell": {"a": 12.832, "b": 6.212, "c": 17.639, "beta": 110.49}, "sites": [["Au", "4e", 0, 0.1783, 0.25], ["Au", "4e", 0, 0.6768, 0.25], ["C", "8f", 0.0128, 0.0479, 0.9123], ["C", "8f", 0.2317, 0.4511, 0.8636], ["N", "8f", 0.0135, 0.2246, 0.9355], ["N", "8f", 0.1712, 0.496, 0.5538], ["N", "8f", 0.235, 0.0395, 0.5741], ["H", "8f", 0.1204, 0.3733, 0.5594], ["H", "8f", 0.1213, 0.3799, 0.022], ["H", "8f", 0.2206, 0.4535, 0.1102], ["H", "8f", 0.2187, 0.4444, 0.5209], ["S", "8f", 0.0121, 0.2049, 0.3835], ["S", "8f", 0.1899, 0.3128, 0.7775]], "relaxed_in": "r²SCAN+rVV10", "starting_structure": "a measured one from the Crystallography Open Database"}, "values": {"filled_shells": {"Au 5d": {"electrons_per_atom": 9.6, "centre_eV": -3.06, "lower_mark_eV": -5.1, "upper_mark_eV": -1.6}, "C 2p": {"electrons_per_atom": 2.2, "centre_eV": -4.81, "lower_mark_eV": -6.7, "upper_mark_eV": -3.4}, "N 2p": {"electrons_per_atom": 3.8, "centre_eV": -5.75, "lower_mark_eV": -9.1, "upper_mark_eV": -2.0}, "H 1s": {"electrons_per_atom": 0.5, "centre_eV": -8.92, "lower_mark_eV": -9.1, "upper_mark_eV": -8.1}, "S 3p": {"electrons_per_atom": 4.2, "centre_eV": -3.65, "lower_mark_eV": -7.7, "upper_mark_eV": -1.0}}, "shares_within_0.3_eV_of_the_valence_band_top_percent": {"Au 5d": 52, "S 3p": 23, "N 2p": 6, "C 2p": 1, "the rest": 18}, "shares_within_0.3_eV_of_the_conduction_band_bottom_percent": {"N 2p": 17, "C 2p": 17, "S 3p": 12, "Au 5d": 5, "H 1s": 1, "the rest": 48}, "shares_of_the_highest_filled_state_percent": {"Au 5d": 52, "S 3p": 24, "N 2p": 6, "the rest": 18}, "shares_of_the_lowest_empty_state_percent": {"C 2p": 20, "N 2p": 20, "S 3p": 12, "Au 5d": 5, "the rest": 43}}, "ground_state": {"method": "r²SCAN+rVV10", "program": "our DFT code", "energy_above_hull_meV_per_atom": 158, "magnetic_order": "none"}, "notes_on_the_results": {"notes": ["The rest of the states lies in shells that aren't named, such as most elements' outer s, or in no orbital, as between the atoms. At the conduction-band bottom it is so large that the named shells are a poor description. Most metals' empty p shells aren't projected on, so their neighbours' counts and shares take in part of that weight."]}, "run_times": {"this_property": ["Our DFT code, r²SCAN+rVV10 single point with density of states (48 atoms, 5×5×5 k-mesh, 10×10×10 k-mesh for the density of states): 4.8 min on 16 vCPUs (AMD EPYC)."]}}